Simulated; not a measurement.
{"formula": "Zn(N3)2", "space_group": "P2_1/c", "property": "band gap under pressure", "method": {"name": "r²SCAN+rVV10, from cells of slightly less and more volume with the shape and atoms relaxed, at 0 K", "program": "dft", "known_error": "In our tests of r²SCAN on nine mostly stiff crystals without moments, the gap's dE/d ln V was on average 1.0 eV from the measured one and its dE/dP 7 meV per GPa, though a soft crystal's error per GPa can be many times that."}, "notes": ["Its molecules, chains or layers are only weakly bound to one another, so the modulus, and any slope per GPa, is rough.", "The remaining notes are on the crystal's structure and ground state.", "r²SCAN makes azides too stable beside N₂. So an azide can seem stable though the real one would release energy by giving off N₂.", "The gap in r²SCAN+rVV10 is typically 20 to 30% too narrow, by our tests."], "caution": "Some of these results are doubtful; see the notes after them.", "structure": {"cell": {"a": 3.433, "b": 16.053, "c": 7.275, "beta": 111.31}, "sites": [["Zn", "4e", 0.0558, 0.0847, 0.1026], ["N", "4e", 0.1604, 0.5378, 0.6741], ["N", "4e", 0.1965, 0.74, 0.6392], ["N", "4e", 0.2962, 0.7016, 0.2324], ["N", "4e", 0.3633, 0.0961, 0.5355], ["N", "4e", 0.3938, 0.6386, 0.3318], ["N", "4e", 0.4065, 0.5677, 0.8233]], "relaxed_in": "r²SCAN+rVV10", "starting_structure": "a calculated one from the Materials Project"}, "values": {"gap_slope_with_pressure_meV_per_GPa": -16.0, "gap_slope_with_log_volume_eV": 0.44, "least_direct_gap_slope_with_log_volume_eV": 0.27, "hydrostatic_bulk_modulus_GPa": 27.6}, "ground_state": {"method": "r²SCAN+rVV10", "program": "dft", "energy_above_hull_meV_per_atom": 405, "band_gap_eV": 3.85, "magnetic_order": "none"}, "notes_on_the_results": {"notes": ["With 2% less and more volume (steps of 0.02 in ln V), and the shape and atoms relaxed, the pressure changes by +0.59 and −0.51 GPa, which is a bulk modulus of 27.6 GPa. Each 1% of volume changes a by 0.20%, b by 0.45% and c by 0.42%, and the angles too.", "The r²SCAN+rVV10 gap changes by −9 meV when squeezed and by +8 meV when stretched, so dE/d ln V is 0.44 eV and dE/dP is −16.0 meV per GPa.", "The least direct gap changes by −8 meV when squeezed and by +3 meV when stretched, so its dE/d ln V is 0.27 eV and its dE/dP is −9.8 meV per GPa. The two sides differ, so that slope is rough.", "A slope of under 1 eV in the volume is within the method's error, so even its sign is unsure."]}, "run_times": {"this_property": ["r²SCAN+rVV10 relaxation in a fixed cell, 9 runs (28 atoms, 120 k-points): from 14 s (1 step) to 41 s (6 steps) on 16 vCPUs (AMD EPYC), summing to 4.2 min.", "r²SCAN+rVV10 single point with band energies, 3 runs (28 atoms, bands at 50 k-points): from 9 s to 12 s (both of those: 28 k-points) on 16 vCPUs (AMD EPYC), summing to 30 s.", "Together these used 75 vCPU-minutes."]}}